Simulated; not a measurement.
{"formula": "MoSi2", "space_group": "P6_222", "property": "a dopant's or impurity's charge states, levels and formation energy", "of": {"defect": "interstitial Ni"}, "series": ["Guests between the atoms in MoSi2 (P6_222)", "Ni between the atoms in different crystals"], "results": {"r²SCAN": {"method": {"name": "r²SCAN supercell at one k-point, searched from several starting structures in PBEsol, corrected for its size, and set against HSE06's band edges, with the energies of the states that are stable or nearly so from a larger supercell of 162 atoms at four k-points", "program": "VASP 6.6.1 for the supercells and the alignment of the band edges, and our DFT code for the host's permittivities, gap in HSE06 and competing phases, with our own scripts for the search, the relaxations and the size correction", "known_error": "As it's run here, against 10 measured levels of interstitials (all in Si or Ge), this method was 0.08 eV off on average, or 7% of the gap (18% at worst), where guessing mid-gap is 27% off. Any that it didn't find in the gap (2) count as at its edge. That passed our mark. For impurities of all sorts it missed our pass mark in Ge, since it lacked over a fifth of the levels and it often mistook the change from one guest to another: 29 levels were 24% of the gap off on average, and mostly too high. The tests of the method as it's run here weren't blind: the calculation, and our rules for which values count, were refined after results on those cases had been seen, though nothing was fitted to them. Formation energies were checked only for 8 interstitial 3d metals in Si, and were 0.43 eV (16%) from measured ones on average, and mostly too low.", "formation_energies": "They are VASP's, all lowered by 0.01 eV, which is our DFT code's difference from it on single points at a charge of 0, each with its own elements. That is because VASP's PAW files here are lighter."}, "values": {"host_band_gap_in_HSE06_eV": 0.54, "stable_charges": [0], "transition_levels": [], "formation_energy_with_fermi_level_at_valence_band_top_eV": {"0": 2.47, "-2": 3.77, "-3": 4.76}, "formation_energy_with_fermi_level_in_mid_gap_eV": 2.47, "growth_for_these_energies": {"favours_the_defect": "most", "chemical_potentials_from_elements_at_0_K_eV": {"Ni": -0.6}, "in_equilibrium_with": ["solid MoNiSi from our own calculations", "solid Ni₂Si from the Materials Project"]}}, "bader_charges": {"method": "Bader's partition of r²SCAN's density in our DFT code, on VASP's structures and spins, in units of e. They are usually much smaller than formal charges.", "doubt": "For this defect, or for many in silicon, our DFT code warned of the partition, or left some electrons in basins without a nucleus. So all these charges may be far off.", "by_the_cell's_charge": {"0": {"guest": -2.36, "nearest_neighbours": [{"element": "Si", "count": 4, "mean_charge": 0.46, "in_the_perfect_crystal": -0.09}]}}}, "second_code": {"method": "Our DFT code repeated the stable states in r²SCAN as single points on VASP's structures and spins, with its own PAW files and its own energies of the elements. It then searched each for a lower electronic state, with the spin free and the atoms held. The structures, the band edges, any change in a larger supercell and any hydrogen-like estimate are taken from the first calculation, so those aren't checked.", "formation_energy_from_the_elements_in_mid_gap": {"VASP_eV": 1.89, "dft_eV": 1.88, "difference_as_percent": -0.7}, "search_by_charge": {"0": "It found no state more than 0.05 eV lower."}}}, "HSE06": {"method": {"name": "HSE06 supercell at one k-point, with the atoms relaxed from where r²SCAN left them after a search in PBEsol, and corrected for its size, with r²SCAN's changes of energy in a larger supercell of 162 atoms at four k-points", "program": "Our DFT code, after the semilocal runs in VASP 6.6.1, with our own scripts for the search, the relaxations and the size correction", "known_error": "As it's run here, against 9 measured levels of interstitials (all in Si or Ge), this method was 0.13 eV off on average, or 12% of the gap (28% at worst), where guessing mid-gap is 26% off. Any that it didn't find in the gap (2) count as at its edge. That missed our pass mark, since it lacked over a fifth of the levels. It gave no value for 1 more. For impurities of all sorts it missed our pass mark in Ge, since it lacked over a fifth of the levels and it often mistook the change from one guest to another: 30 levels were 24% of the gap off on average, and mostly too high. The tests of the method as it's run here weren't blind: the calculation, and our rules for which values count, were refined after results on those cases had been seen, though nothing was fitted to them."}, "values": {"host_band_gap_eV": 0.54, "stable_charges": [0], "transition_levels": []}}, "DD-RSH-CAM": {"method": {"name": "DD-RSH-CAM supercell at one k-point, with the atoms relaxed from where r²SCAN left them after a search in PBEsol, and corrected for its size, with r²SCAN's changes of energy in a larger supercell of 162 atoms at four k-points", "program": "Our DFT code, after the semilocal runs in VASP 6.6.1, with our own scripts for the search, the relaxations and the size correction", "known_error": "As it's run here, against 9 measured levels of interstitials (all in Si or Ge), this method was 0.23 eV off on average, or 20% of the gap (54% at worst), and mostly too high, where guessing mid-gap is 26% off. Any that it didn't find in the gap (2) count as at its edge. That missed our pass mark, since it lacked over a fifth of the levels. It gave no value for 1 more. For impurities of all sorts it missed our pass mark in Ge, since it lacked over a fifth of the levels and it often mistook the change from one guest to another: 30 levels were 23% of the gap off on average, and mostly too high. The tests of the method as it's run here weren't blind: the calculation, and our rules for which values count, were refined after results on those cases had been seen, though nothing was fitted to them."}, "values": {"host_band_gap_eV": 0.36, "stable_charges": [0], "transition_levels": []}}}, "agreement": "The functionals r²SCAN, HSE06 and DD-RSH-CAM agree that this defect stays neutral, with no donor or acceptor level. These results aren't independent: the hybrids start from r²SCAN's structures and spins, or from each other's, and try no other charge, and r²SCAN takes HSE06's band edges.", "formation_energy_from_the_elements_in_mid_gap": {"about": "The guest comes from its element at 0 K, and any atom that it replaces returns to its own, so no compound limits their chemical potentials. The Fermi level is in the middle of HSE06's gap, and each method has its own lowest charge there. The elements have r²SCAN's structures and magnetic orders in each method, but for weak moments and moves worth under 0.05 eV, and any change that r²SCAN found in a larger supercell is added in each. Unless it's noted otherwise, the r²SCAN and rev-vdW-DF2 values are VASP's, shifted by our DFT code's difference from it on single points in r²SCAN. The HSE06 value comes from the same code and supercells as its levels, with no dispersion forces. The rev-vdW-DF2 value comes from single points in VASP on r²SCAN's structures and spins, at each charge within 0.5 eV of the lowest in r²SCAN. HSE06's and rev-vdW-DF2's formation energies haven't been checked against measurements. HSE06's value rests on elemental Ni, and a hybrid is poorly suited to a magnetic metal.", "r²SCAN": {"program": "VASP, shifted towards our DFT code", "charge": 0, "energy_eV": 1.88}, "HSE06": {"program": "our DFT code", "charge": 0, "energy_eV": 1.82, "by_charge_with_fermi_level_at_valence_band_top_eV": {"0": 1.82}}, "rev-vdW-DF2": {"program": "VASP, shifted towards our DFT code", "charge": 0, "energy_eV": 2.08}, "agreement": {"on_the_sign": "they agree", "spread_eV": 0.26, "spread_as_percent_of_the_mean_size": 13}}, "explaining_quantities": {"about": "These are for the first supercell, and the charges that came out stable, except those whose energy is only an estimate. Each functional relaxes from the last one's structure, and stops once it's predicted to gain under 8 meV more (16 in r²SCAN, after its first step), so distances may be a few hundredths of an Å off its own minimum, or still the last one's. One k-point can split bonds that should be equal, by as much as 6% for a soft centre in a narrow gap, and so a splitting of that size doesn't show a real distortion. A guest's move off its site may be false too. Orbitals are Kohn–Sham ones at the supercell's one k-point, which misses the band edges, and count from that functional's own valence-band top with no correction for the cell's charge, so they aren't transition levels. The nearest atoms needn't all be bonded.", "host_band_edges_on_r²SCAN's_structure_with_the_mean_potentials_aligned": {"r²SCAN": {"valence_band_top_eV": 0.0, "conduction_band_bottom_eV": 0.16}, "HSE06": {"valence_band_top_eV": -0.21, "conduction_band_bottom_eV": 0.32}}, "host_static_permittivity_in_r²SCAN_principal_values": [47.0, 55.0, 55.0], "r²SCAN": {"moments_and_shares": "within VASP's atomic spheres", "by_charge": {"0": {"no_atom_moved_in_this_functional": true, "nearest_atoms_Å": {"Si": [2.04, 2.04, 2.04, 2.04]}, "largest_move_of_a_host_atom_Å": 0.35, "the_cell's_moment_μB": 0, "highest_filled_orbital": {"eV": -0.34, "percent_on_the_guest": 1}, "lowest_empty_orbital": {"eV": 0.55, "percent_on_the_guest": 1}}}}, "HSE06": {"moments_and_shares": "Hirshfeld's and Voronoi's, in our DFT code", "by_charge": {"0": {"nearest_atoms_Å": {"Si": [2.03, 2.03, 2.03, 2.03]}, "largest_move_of_a_host_atom_Å": 0.34, "the_cell's_moment_μB": 0, "highest_filled_orbital": {"eV": -0.37, "percent_on_the_guest": 1}, "lowest_empty_orbital": {"eV": 0.94, "percent_on_the_guest": 1}}}}, "DD-RSH-CAM": {"moments_and_shares": "Hirshfeld's and Voronoi's, in our DFT code", "by_charge": {"0": {"nearest_atoms_Å": {"Si": [2.03, 2.03, 2.03, 2.03]}, "largest_move_of_a_host_atom_Å": 0.34, "the_cell's_moment_μB": 0, "highest_filled_orbital": {"eV": -0.36, "percent_on_the_guest": 1}, "lowest_empty_orbital": {"eV": 0.73, "percent_on_the_guest": 1}}}}}, "structure": {"host": {"relaxed_in": "r²SCAN", "relaxed_by": "our DFT code", "cell": {"a": 4.584, "c": 6.577}, "sites": [["Mo", "3c", 0.5, 0, 0], ["Si", "6i", 0.1639, 0.3278, 0]], "starting_structure": "a calculated one from the Materials Project"}, "defect_in_r²SCAN": {"supercell_vectors_Å": [[0.0, -7.94, -6.577], [0.0, -7.94, 6.577], [-9.168, 0.0, -6.577]], "the_16_nearest_atoms_from_the_guest_by_charge_Å": {"0": [["Si", 1.4, -0.66, 1.32], ["Si", 0.13, 1.55, -1.32], ["Si", -1.41, 0.67, 1.31], ["Si", -0.13, -1.55, -1.32], ["Mo", -2.34, -0.05, -1.14], ["Mo", 1.2, 2.01, 1.14], ["Mo", 2.34, 0.05, -1.14], ["Mo", -1.21, -2.01, 1.14], ["Si", 1.11, 0.68, 3.33], ["Si", -1.12, -0.68, 3.33], ["Si", 1.14, 0.63, -3.33], ["Si", -1.15, -0.63, -3.33], ["Si", 1.14, -3.28, 1.09], ["Si", -1.14, 3.29, 1.09], ["Si", 2.3, -2.64, -1.09], ["Si", -2.3, 2.64, -1.09]]}}}, "notes": {"on all the methods": ["Charges from +4 to −4 were calculated, in a supercell of 72 atoms whose images lie 10.3 Å apart. There, at one mean-value k-point, away from Γ, VASP relaxed 68 defect structures with PBEsol, and then, with r²SCAN, the best at each charge that the defect held. A relaxation stops, often at its first step in the second functional, once it is predicted to gain under 4 meV more in the first or 8 meV in the second (16 after its first step), and that gain is counted. One that runs out of steps may have up to 50 meV left. The size correction (after Kumagai and Oba) uses a static permittivity of 47 to 55 by axis. That permittivity may not be converged. Of the structures in PBEsol, 28 began from random places, at charges of 0, −1 and −2. Where PBEsol left other forms near the best there, the lowest few were relaxed in r²SCAN too. That stage found no clearly lower state that is counted.", "Only its likeliest places and some random ones were calculated, so a lower one may have been missed.", "A guest that takes a host atom's site, and leaves that atom between the others, can count as this defect too, but the search often misses such forms. The values aren't compared with those of the two as separate defects, which may cost less.", "Only the nearest neighbours are listed, so longer bonds may be left out.", "Every value leaves out spin–orbit coupling, which in r²SCAN hardly changes the host's gap.", "The host was relaxed with its symmetry kept. On a coarser k-mesh that both codes took, VASP's gap with the supercell's PAW files differs from our DFT code's in HSE06 by +0.002 eV (+0.4%), and in DD-RSH-CAM by −0.005 eV (−1.4%).", "DD-RSH-CAM's share of exact exchange comes from the electronic permittivity in r²SCAN, and wasn't made self-consistent. Fitted to the screening in the random-phase approximation on r²SCAN's bands, its inverse range is 1.50 Å⁻¹.", "The search can still miss a lower structure. In 91 settled defects of a random sample, twelve further random starting structures at each charge that they held lowered the least energy at some Fermi level by over 0.1 eV in 11, in r²SCAN's first supercell. The median of those falls was 0.4 eV (17% of the gap), and the largest 1.9 eV. Counting unstable charges too, 27 of 424 states fell by over 0.1 eV. This record's values include no such further random structures.", "To scale any error here, 0.1 eV is 19% of this crystal's gap in HSE06. The tests and other runs of ours that the methods' notes cite mostly used earlier builds of the programs."], "on r²SCAN": ["Aligned by the mean electrostatic potential, HSE06's valence-band top lies 0.21 eV below r²SCAN's, and its conduction-band bottom 0.16 eV above r²SCAN's, whose gap is 0.16 eV with the supercell's settings. Unless it is said below, a deep level stays put while those edges move, so its depth changes by that edge's shift.", "With r²SCAN, VASP also relaxed the states that are stable or nearly so in a larger supercell, of 162 atoms whose images lie 13.2 Å apart, and corrected them likewise. That changed their energies by 0.00 eV at 0 and −0.02 eV at −2. In that cell they and the perfect crystal were last relaxed with four k-points in place of one, which by itself changed their energies by up to 0.03 eV. The results include those changes, while the structures are the first cell's. Any other charge takes the change of the nearest one that was repeated. Counting from the valence-band top, the first cell alone gave no level in the gap.", "The defect is neutral at every Fermi level, with no level in the gap. No negative state was found to be stable in the gap (though the crossing (0/−2) lies only 0.11 eV inside the conduction band).", "At a charge of 0, it has 4 Si at 2.04 Å.", "From its element at 0 K, whatever else that would form, it costs 0.60 eV less.", "Where Ni has a partly filled d or f shell, its levels are less sure, since r²SCAN misplaces such a shell.", "With the Fermi level at the valence-band top, the formation energy is 5.68 eV at a charge of −4. By these runs that charge is never stable, and in a larger cell the defect may not keep it.", "At a charge of −3, where it isn't stable, the last carriers may be the band's own, which only so small a cell holds near the defect.", "The chemical potentials rest on energies at 0 K in r²SCAN, by our DFT code, of the elements, the host and any competing phases, each relaxed within its symmetry and searched for lower magnetic states in small cells. Those phases were picked from lists of known and predicted crystals by earlier calculations and learned potentials' estimates, so one may have been missed. Unmeasured cells that seem to be only the host with a little of the guest weren't counted.", "The potentials depend on a compound of which our lists have no measured structure. If it isn't really so stable, the defect would usually cost less."], "on HSE06": ["Our DFT code then relaxed the perfect cell and five of the defect's structures in HSE06, on the same lattice. The perfect cell's atoms hardly moved. The valence-band top and the gap of 0.54 eV are HSE06's by our DFT code for the crystal's own cell, whose atoms were relaxed likewise, but on a k-mesh and with its symmetry kept. That hardly changed the gap.", "At each structure's end our DFT code searched for a lower electronic state, with the net spin free. The atoms were held in that search, so it can miss a state that is lower only once they have moved. For the states that count it found none more than 0.03 eV lower.", "With r²SCAN, VASP also relaxed the states that are stable or nearly so in a larger supercell, of 162 atoms whose images lie 13.2 Å apart, and corrected them likewise. That changed their energies by 0.00 eV at 0 and −0.02 eV at −2. In that cell they and the perfect crystal were last relaxed with four k-points in place of one, which by itself changed their energies by up to 0.03 eV. HSE06 wasn't run in that cell, and its energies at those charges are given the same changes. Any other charge takes the change of the nearest one that was repeated.", "The defect is neutral at every Fermi level, with no level found in the gap. No positive state was found to be stable in the gap. No negative state was found to be stable in the gap (though the crossing (0/−2) lies only 0.08 eV inside the conduction band).", "Counting from the valence-band top, the study from r²SCAN's energies, in the same gap, has no level in the gap.", "At a charge of 0, it has 4 Si at 2.03 Å.", "The defect's own relaxation in HSE06 gained 0.01 eV at 0, 0.03 eV at −2, 0.06 eV at −3 and 0.04 eV at −4.", "Where Ni has a partly filled d or f shell, its levels are less sure, since its starting structures and spins come from semilocal functionals, and a hybrid too can misplace such a shell.", "These further numbers aren't settled. A state at a charge of −1 isn't counted, since a carrier is held only weakly or loosely, and a distortion that wasn't calculated might trap it. If it is counted, then by HSE06's own states, at 0, −1, −2, −3 and −4, the uncounted state at a charge of −1 misses being stable by 0.16 eV. The energy of so spread an electron depends on the cell. At its one k-point, the perfect crystal's lowest empty level lies 0.42 eV above the conduction-band bottom, and the electron gains up to 0.14 eV by exchange with itself."], "on DD-RSH-CAM": ["Our DFT code then relaxed the perfect cell and five of the defect's structures in DD-RSH-CAM, on the same lattice. The perfect cell's atoms hardly moved. The valence-band top and the gap of 0.36 eV are DD-RSH-CAM's by our DFT code for the crystal's own cell, whose atoms were relaxed likewise, but on a k-mesh and with its symmetry kept. That hardly changed the gap. DD-RSH-CAM's share of exact exchange falls from 100% at short range to 4% at long range, which is the inverse of the crystal's electronic permittivity, and is half way between at 0.3 Å. Where a band edge is made of d levels whose shell isn't full, DD-RSH-CAM's gap can be far too wide: by 1 to 3 eV in the monoxides from MnO to NiO (Liu et al., 2020, J. Phys.: Condens. Matter 32, 015502). In our tests it is 0.7 eV too wide in TiO₂, whose shell is empty, and in LiCoO₂, whose cobalt has no moment, it is 6.5 eV where HSE06 gives 4.2.", "At each structure's end our DFT code searched for a lower electronic state, with the net spin free. The atoms were held in that search, so it can miss a state that is lower only once they have moved. For the states that count it found none more than 0.03 eV lower.", "With r²SCAN, VASP also relaxed the states that are stable or nearly so in a larger supercell, of 162 atoms whose images lie 13.2 Å apart, and corrected them likewise. That changed their energies by 0.00 eV at 0 and −0.02 eV at −2. In that cell they and the perfect crystal were last relaxed with four k-points in place of one, which by itself changed their energies by up to 0.03 eV. DD-RSH-CAM wasn't run in that cell, and its energies at those charges are given the same changes. Any other charge takes the change of the nearest one that was repeated.", "The defect is neutral at every Fermi level, with no level found in the gap. No positive state was found to be stable in the gap. No negative state was found to be stable in the gap (though the crossing (0/−2) lies only 0.15 eV inside the conduction band).", "Counting from the valence-band top, the study from r²SCAN's energies, in HSE06's gap of 0.5 eV, has no level in the gap.", "At a charge of 0, it has 4 Si at 2.03 Å.", "The defect's own relaxation in DD-RSH-CAM gained 0.01 eV at 0, 0.01 eV at −2, 0.02 eV at −3 and 0.02 eV at −4.", "Where Ni has a partly filled d or f shell, its levels are less sure, since its starting structures and spins come from semilocal functionals, and a hybrid too can misplace such a shell.", "These further numbers aren't settled. A state at a charge of −1 isn't counted, since a carrier is held only weakly or loosely, and a distortion that wasn't calculated might trap it. If it is counted, then by DD-RSH-CAM's own states, at 0, −1, −2, −3 and −4, the uncounted state at a charge of −1 misses being stable by 0.24 eV. The energy of so spread an electron depends on the cell. At its one k-point, the perfect crystal's lowest empty level lies 0.40 eV above the conduction-band bottom, and the electron gains up to 0.08 eV by exchange with itself."]}, "run_times": ["HSE06 single point, with a search for lower states, in our DFT code (72 atoms): 460 s on 8 vCPUs (Intel Xeon).", "HSE06 relaxation, with a search for lower states, in our DFT code, 6 runs (72 to 73 atoms): 354 to 3,997 s each on 8 vCPUs (AMD EPYC, Intel Xeon).", "HSE06 band edges of the host in our DFT code, 2 runs (9 atoms): 13 to 14 s each on 16 vCPUs (Intel Xeon).", "HSE06 relaxation of the host's own cell in our DFT code (9 atoms): 14 s on 8 vCPUs (AMD EPYC).", "DD-RSH-CAM single point, with a search for lower states, in our DFT code (72 atoms): 404 s on 8 vCPUs (Intel Xeon).", "DD-RSH-CAM relaxation, with a search for lower states, in our DFT code, 6 runs (72 to 73 atoms): 333 to 2,976 s each on 8 vCPUs (Intel Xeon).", "DD-RSH-CAM band edges of the host in our DFT code, 2 runs (9 atoms): 20 s each on 16 vCPUs (Intel Xeon).", "DD-RSH-CAM relaxation of the host's own cell in our DFT code (9 atoms): 30 s on 8 vCPUs (Intel Xeon).", "HSE06 single point of a reference in our DFT code (1 atoms): 94 s on 8 vCPUs (AMD EPYC).", "r²SCAN single point, with a search for lower states, in our DFT code, 2 runs (72 to 73 atoms): 119 to 122 s each on 8 vCPUs (Intel Xeon).", "r²SCAN single point of a reference in our DFT code (1 atoms): 4 s on 8 vCPUs (AMD EPYC)."]}